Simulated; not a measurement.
{"formula": "Pd2AuTe4", "space_group": "C2/m", "property": "plasma frequency and Fermi velocity", "method": {"name": "r²SCAN+rVV10", "program": "The DFT code and BoltzTraP2 26.3.1", "known_error": "In our tests on 28 metals, its plasma frequencies missed the measured ones by 13% in the median and were mostly too high, most of all in the magnets Fe and FeSn, at 1.7 and 2.6 times the measured."}, "notes": ["BoltzTraP2 interpolated the bands from 908 irreducible k-points. The sums over the Fermi surface are at 300 K, without spin–orbit coupling. The plasma frequency is Drude's, unscreened. All electrons are taken to have one mean free path λ, which isn't calculated. Correlations that make electrons heavier are left out."], "structure": {"cell": {"a": 13.281, "b": 4.237, "c": 7.093, "beta": 121.33}, "sites": [["Pd", "4i", 0.2549, 0, 0.2401], ["Au", "2a", 0, 0, 0], ["Te", "4i", 0.1223, 0, 0.7753], ["Te", "4i", 0.3614, 0, 0.6909]], "relaxed_in": "r²SCAN+rVV10", "starting_structure": "a calculated one from the Alexandria database"}, "values": {"plasma_frequency_eV": 4.41, "rms_fermi_velocity_1e5_m_per_s": 5.87, "resistivity_times_mean_free_path_1e-16_ohm_m2": 16.0, "lowest_plasma_frequency_eV": 4.0, "highest_plasma_frequency_eV": 5.02, "resistivity_times_mean_free_path_along_best_axis_1e-16_ohm_m2": 13.0, "resistivity_times_mean_free_path_along_worst_axis_1e-16_ohm_m2": 18.9}, "ground_state": {"method": "r²SCAN+rVV10", "program": "dft", "energy_above_hull_meV_per_atom": 102, "magnetic_order": "none"}, "notes_on_the_results": {"notes": ["The plasma frequency is 5.02 eV at 23° from the normal to the ab plane, 4.13 along b and 4.00 at 3° from [10−1], with a root mean square of 4.41. On their own k-mesh, these sums have 0.52 states per eV and atom at the Fermi level.", "The resistivity times λ is 13.0 × 10⁻¹⁶ Ω m² at 26° from the normal to the ab plane, 17.3 along b and 18.9 at 7° from [10−1], with a harmonic mean of 16.0."]}, "run_times": {"this_property": ["r²SCAN+rVV10 single point with band energies, 5 runs (7 atoms, 288 k-points): from 14 s (bands at 125 k-points) to 28 s (bands at 320 k-points) on 16 vCPUs, summing to 1.7 min.", "BoltzTraP2, band interpolation and Boltzmann transport, 3 runs (7 atoms, 5 bands): from 5 s (125 irreducible k-points) to 8 s (908 irreducible k-points) on 4 vCPUs (AMD EPYC), summing to 19 s.", "Together these used 29 vCPU-minutes."]}}